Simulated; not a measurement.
{"formula": "Cu6TiNbSe8", "space_group": "P-42m", "property": "relaxed structure and formation energy", "method": {"name": "r²SCAN", "program": "dft", "known_error": "On compounds other than oxides and halides in our tests, it missed measured formation enthalpies by 0.06 eV per atom and volumes by 1.6% on average. Its competing phases and elements may have used any of our builds. Put on one zero, their energies agreed within 0.13 meV per atom in nine of ten, but about one magnetic run in fifty ended in another state."}, "notes": ["A learned potential took the relaxation's first steps, and DFT finished it. No distortion of lower symmetry was looked for, except any that an order of spins or orbitals brings, so the crystal may be unstable against one.", "The hull is built from a list of measured and predicted phases of these elements, in the same method. Most of those were relaxed by a learned potential and then loosely by DFT, which in a few left the potential's cell as it was.", "In our tests the cohesive energies of 22 transition metals missed by 0.4 eV per atom on average, and a compound carries its elements' errors in proportion.", "The states at the Fermi level are averaged over about 0.1 eV.", "A label such as Cu1 counts that element's sites, in the structure's order.", "Our list of phases has no other structure of this formula, so none was compared."], "caution": "Some of these results are doubtful; see the notes after them.", "structure": {"cell": {"a": 5.652, "c": 11.317}, "sites": [["Cu", "2e", 0.5, 0, 0], ["Cu", "2f", 0.5, 0, 0.5], ["Cu", "2g", 0, 0, 0.2496], ["Ti", "1a", 0, 0, 0], ["Nb", "1c", 0, 0, 0.5], ["Se", "4n", 0.2458, 0.2458, 0.123], ["Se", "4n", 0.2497, 0.2497, 0.6248]], "relaxed_in": "r²SCAN", "before_relaxation": {"source": "a guess, made by putting other elements into another crystal's structure, and relaxing or resizing it with learned potentials", "space_group": "P-42m", "cell": {"a": 5.661, "c": 11.315}, "sites": [["Cu", "2e", 0.5, 0, 0], ["Cu", "2f", 0.5, 0, 0.5], ["Cu", "2g", 0, 0, 0.2481], ["Ti", "1a", 0, 0, 0], ["Nb", "1c", 0, 0, 0.5], ["Se", "4n", 0.2463, 0.2463, 0.1229], ["Se", "4n", 0.249, 0.249, 0.625]]}}, "values": {"formation_energy_eV_per_atom": -0.623, "energy_above_hull_meV_per_atom": 2, "cohesive_energy_eV_per_atom": 4.04, "band_gap_eV": 0.0, "states_at_fermi_level_per_eV_per_atom": 0.65, "unenhanced_sommerfeld_coefficient_mJ_per_K2_per_mol_of_atoms": 1.54, "density_g_per_cm3": 5.3, "volume_Å3_per_atom": 22.6, "magnetic_order": "ferromagnetic", "kind_of_order_is_decided_in_this_method": false, "net_moment_μB_per_formula_unit": 0.43, "dimensions_of_bonding": 3, "is_polar": false, "nearest_neighbours_Å": {"Ti–Se": 2.41, "Cu–Se": 2.43, "Nb–Se": 2.44}, "neighbours": {"Cu1": "4 Se at 2.44 Å and 2 Ti at 2.83 Å [CuSe₄ tetrahedron]", "Cu2": "4 Se at 2.45 Å and 2 Nb at 2.83 Å [CuSe₄ tetrahedron]", "Cu3": "4 Se (2 at 2.43 and 2 at 2.45 Å), 1 Ti at 2.82 Å and 1 Nb at 2.83 Å [CuSe₄ tetrahedron]", "Ti": "4 Se at 2.41 Å and 6 Cu (2 at 2.82 and 4 at 2.83 Å) [TiSe₄ tetrahedron]", "Nb": "4 Se at 2.44 Å and 6 Cu at 2.83 Å [NbSe₄ tetrahedron]", "Se1": "1 Ti at 2.41 Å and 3 Cu (1 at 2.43 and 2 at 2.44 Å)", "Se2": "1 Nb at 2.44 Å and 3 Cu at 2.45 Å"}, "shortest_distances_of_other_pairs_Å": {"Cu–Cu": 4.0}, "lowest_mixture_of_other_formulas": [{"formula": "Cu3NbSe4", "space_group": "P-43m", "share_of_atoms": 0.5, "formation_energy_eV_per_atom": -0.609, "structure_is_from": "the Materials Project"}, {"formula": "Cu3TiSe4", "space_group": "P-43m", "share_of_atoms": 0.5, "formation_energy_eV_per_atom": -0.641, "structure_is_from": "OQMD"}], "energy_above_that_mixture_meV_per_atom": 2}, "notes_on_the_results": {"notes": ["Through its 4 Se, Cu1 shares edges with 2 Ti, and corners with 8 Cu (Cu–Se–Cu 110°). Through its 4 Se, Cu2 shares edges with 2 Nb, and corners with 8 Cu (Cu–Se–Cu 110°). Through its 4 Se, Cu3 shares edges with 1 Ti and 1 Nb, and corners with 8 Cu (Cu–Se–Cu 110°). Through its 4 Se, Ti shares edges with 6 Cu. Through its 4 Se, Nb shares edges with 6 Cu.", "The formation energy is relative to fcc Cu, ω-Ti (lower in r²SCAN than its usual form), bcc Nb and trigonal Se.", "The relaxed crystal is itself among the listed phases, one built by analogy with a form of Cu₆NbVSe₈.", "The magnetic order is undecided, since no order with opposed spins was tried. DFT often gives a metal weak moments that the real one lacks, so this one's may not be real.", "Its Fermi level lies about 0.3 eV below a gap of about 1.4 eV, with 1 hole between them for every 16 atoms."]}, "run_times": {"relaxation_and_ground_state": ["The learned potential PET-MAD, first guess at the structure, which DFT may not use (16 atoms): 10 s on 4 vCPUs (AMD EPYC).", "r²SCAN single point, 4 runs (16 atoms): from 30 s (100 k-points, light settings) to 1.7 min (100 k-points, spin-polarised, light settings) on 4 vCPUs (Intel Xeon), summing to 4.3 min.", "r²SCAN single point, 2 runs (16 atoms, 576 k-points): 32 s and 2.0 min (spin-polarised) on 16 vCPUs (Intel Xeon).", "r²SCAN relaxation (16 atoms, 100 k-points, spin-polarised, 5 steps): 45 s on 16 vCPUs (Intel Xeon).", "r²SCAN single point with band energies, 2 runs (16 atoms, 576 k-points, spin-polarised): 73 s (bands at 10 k-points) and 2.7 min (bands at 72 k-points) on 16 vCPUs (Intel Xeon).", "Together these used 2.2 vCPU-hours."]}}